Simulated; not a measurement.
{"formula": "ZnAl2GeN4", "space_group": "I-42m", "property": "point defect", "of": {"defect": "Ga on Ge's site"}, "method": {"name": "HSE06 supercell at one k-point, with the atoms held where r²SCAN left them after a search in PBEsol, and corrected for its size", "program": "VASP 6.6.1, with our DFT code for the band gap and the permittivities, and pydefect 0.10.1 for the correction", "known_error": "Only two deep acceptors' levels were checked, which were 0.06 and 0.13 eV deeper than measured; it binds localised holes less deeply than our study in r²SCAN, by up to 2 eV in the widest gaps."}, "notes": ["Charges from +1 to −1 were calculated, in a supercell of 80 atoms whose images lie 9.8 Å apart. There, at one mean-value k-point, away from Γ, VASP relaxed eleven defect structures with PBEsol, and then, with r²SCAN, the best at each charge that the defect held. A relaxation stops, often at its first step in the second functional, once it is predicted to gain under 4 meV more in the first or 8 meV in the second, and that gain is counted. One that runs out of steps may have up to 50 meV left. The size correction (after Kumagai and Oba) uses a static permittivity of 8.8 to 9.0 by axis.", "This Ga has no valence electron left to give once the defect's charge is −1, so at +1 the further holes are on the host's atoms. Only the nearest neighbours are listed, so longer bonds may be left out.", "The remaining notes are on the crystal's structure and ground state.", "The gap in r²SCAN is typically 20 to 30% too narrow, by our tests."], "caution": "Some of these results are doubtful; see the notes after them.", "values": {"host_band_gap_eV": 4.23, "stable_charges": [1, 0, -1], "further_charges_may_be_stable": true, "transition_levels": [{"charges": "+1/0", "above_valence_band_eV": 0.09, "below_conduction_band_eV": 4.13}, {"charges": "0/-1", "above_valence_band_eV": 0.7, "below_conduction_band_eV": 3.53}]}, "structure": {"cell": {"a": 4.462, "c": 8.725}, "sites": [["Zn", "2a", 0, 0, 0], ["Al", "4d", 0, 0.5, 0.25], ["Ge", "2b", 0, 0, 0.5], ["N", "8i", 0.2334, 0.2334, 0.3693]], "relaxed_in": "r²SCAN", "starting_structure": "a calculated one from the Alexandria database"}, "ground_state": {"method": "r²SCAN", "program": "our DFT code", "energy_above_hull_meV_per_atom": 9, "magnetic_order": "none"}, "notes_on_the_results": {"notes": ["VASP then ran HSE06 on four of the defect's structures and on the perfect cell, with the atoms held. Those are the states that were stable in r²SCAN or might become so, and the hybrid hasn't tested any other charge. The valence-band top is the perfect cell's highest level, moved by r²SCAN's step from its k-point to the true top, and the gap of 4.2 eV is HSE06's by our DFT code.", "As the Fermi level rises through the gap, the defect's charge goes from +1 to 0, then −1. (+1/0) lies 0.09 eV above the valence-band top and 4.13 eV below the conduction-band bottom. (0/−1) lies 0.70 eV above the valence-band top and 3.53 eV below the conduction-band bottom.", "Counting from the valence-band top, the study from r²SCAN's energies, in the same gap, has (0/−1) at 0.90 eV. That study's energy at a charge of 0 isn't plain r²SCAN's, whose self-interaction tends to spread a carrier. The trapped hole's energy is taken from its orbital, as calculated in the same structure without that carrier.", "At a charge of −1, it has 4 N at 1.94 Å, where Ge had 4 N at 1.86 Å. At a charge of 0, with one unpaired electron and 64% of the atoms' spin on two N, it has 4 N at 1.90 to 1.96 Å, where Ge had 4 N at 1.86 Å. At a charge of +1, it has 4 N at 1.84 to 1.94 Å, where Ge had 4 N at 1.86 Å, and lies 0.3 Å off the site, and 2 N atoms have moved 0.7 Å off their sites, and two N have formed a bond of 1.67 Å.", "With self-interaction taken out, the study in r²SCAN traps a hole 0.90 eV from the valence-band top, at a charge of 0. Methods can differ by half an eV or more on such a carrier, even on one structure.", "No starting structure put a second hole into the first one's distortion, so a state with two may lie lower than any here, which would deepen its level or add one.", "The level (+1/0) lies so near the valence-band top that the charge +1 may not be stable. HSE06 often makes so wide a gap too narrow, by a few tenths of an eV or, in the widest, by over 2 eV, so levels may lie further from one edge or both than is given, and one just inside the true gap may be missed."]}, "run_times": {"this_property": ["Our DFT code, r²SCAN single point (8 atoms, 5×5×5 k-mesh): 6 s on 4 vCPUs (Intel Xeon Platinum 8259CL).", "Our DFT code, HSE06 single point (8 atoms, 75 k-points): 10 s on 16 vCPUs (AMD EPYC).", "Our DFT code, r²SCAN single point with band energies (8 atoms, 245 k-points, bands at 4 k-points): 5 s on 4 vCPUs (Intel Xeon 6975P-C).", "Our DFT code, r²SCAN DFPT Γ-point phonons, permittivity and Born charges with their ground state (8 atoms, 5×5×5 k-mesh, further k-points of its own for the field's response): 36 s on 4 vCPUs (Intel Xeon Platinum 8375C).", "pydefect, finite-size charge corrections, 16 runs: 1 to 3 s each on 4 vCPUs (AMD EPYC), summing to 36 s.", "Its runs, timed or not, include those on the perfect crystal, and the semilocal search for the defect's structures."]}}